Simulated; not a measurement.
{"formula": "C12H12N4", "space_group": "P2_1/c", "property": "electric field gradients and quadrupole couplings", "method": {"name": "r²SCAN+rVV10", "program": "dft", "known_error": "In our tests on 74 crystals, 83 quadrupole couplings of various elements lay typically 10% from the measured ones, and within 25% four times in five, though small ones can be far off."}, "notes": ["The gradients are for atoms at rest. Vzz is the tensor's principal value of largest size. A coupling is the size of eQVzz/h, for the isotope's tabulated quadrupole moment Q (Stone, IAEA, INDC(NDS)-0833, 2021). A site's number counts its element's sites in the structure's order.", "Our tests had no ²H, and no ¹⁴N in a molecule. Where water or a CH₃, NH₃ or NH₄ group turns, a measured coupling is an average, and can be far smaller.", "The remaining notes are on the crystal's structure and ground state.", "In a crystal of molecules, the gap in r²SCAN+rVV10 was typically 35 to 45% narrower than by G₀W₀ in our tests."], "caution": "Some of these results are doubtful; see the notes after them.", "structure": {"cell": {"a": 9.49, "b": 5.827, "c": 9.629, "beta": 116.55}, "sites": [["C", "4e", 0.0477, 0.2411, 0.4044], ["C", "4e", 0.065, 0.0392, 0.4923], ["C", "4e", 0.1882, 0.1682, 0.8907], ["C", "4e", 0.208, 0.5837, 0.0695], ["C", "4e", 0.3405, 0.2392, 0.0309], ["C", "4e", 0.3489, 0.0001, 0.5536], ["H", "4e", 0.1788, -0.0176, 0.8765], ["H", "4e", 0.186, 0.2569, 0.2853], ["H", "4e", 0.3455, 0.1541, 0.1343], ["H", "4e", 0.3484, 0.5823, 0.9507], ["H", "4e", 0.4422, 0.1798, 0.0163], ["H", "4e", 0.4563, 0.5523, 0.1545], ["N", "4e", 0.0888, 0.6524, 0.6651], ["N", "4e", 0.2182, 0.7341, 0.6547]], "relaxed_in": "r²SCAN+rVV10", "starting_structure": "a measured one from the Crystallography Open Database"}, "values": {"sites": {"C1": {"Vzz_1e21_V_per_m2": 3.47, "asymmetry": 0.32}, "C2": {"Vzz_1e21_V_per_m2": 3.29, "asymmetry": 0.14}, "C3": {"Vzz_1e21_V_per_m2": 0.81, "asymmetry": 0.91}, "C4": {"Vzz_1e21_V_per_m2": 3.36, "asymmetry": 0.32}, "C5": {"Vzz_1e21_V_per_m2": -0.84, "asymmetry": 0.87}, "C6": {"Vzz_1e21_V_per_m2": 0.75, "asymmetry": 0.99}, "H1": {"Vzz_1e21_V_per_m2": 2.78, "asymmetry": 0.02, "isotope": "2H", "quadrupole_coupling_size_MHz": 0.192, "highest_NQR_line_MHz": 0.145}, "H2": {"Vzz_1e21_V_per_m2": 2.67, "asymmetry": 0.03, "isotope": "2H", "quadrupole_coupling_size_MHz": 0.185, "highest_NQR_line_MHz": 0.14}, "H3": {"Vzz_1e21_V_per_m2": 2.69, "asymmetry": 0.0, "isotope": "2H", "quadrupole_coupling_size_MHz": 0.186, "highest_NQR_line_MHz": 0.14}, "H4": {"Vzz_1e21_V_per_m2": 2.62, "asymmetry": 0.02, "isotope": "2H", "quadrupole_coupling_size_MHz": 0.181, "highest_NQR_line_MHz": 0.137}, "H5": {"Vzz_1e21_V_per_m2": 2.78, "asymmetry": 0.02, "isotope": "2H", "quadrupole_coupling_size_MHz": 0.192, "highest_NQR_line_MHz": 0.145}, "H6": {"Vzz_1e21_V_per_m2": 2.77, "asymmetry": 0.02, "isotope": "2H", "quadrupole_coupling_size_MHz": 0.192, "highest_NQR_line_MHz": 0.144}, "N1": {"Vzz_1e21_V_per_m2": -10.8, "asymmetry": 0.1, "Vzz_axis": "at 48° to its shortest bond (to C)", "isotope": "14N", "quadrupole_coupling_size_MHz": 5.35, "highest_NQR_line_MHz": 4.15}, "N2": {"Vzz_1e21_V_per_m2": -10.8, "asymmetry": 0.09, "Vzz_axis": "at 48° to its shortest bond (to C)", "isotope": "14N", "quadrupole_coupling_size_MHz": 5.36, "highest_NQR_line_MHz": 4.14}}}, "ground_state": {"method": "r²SCAN+rVV10", "program": "dft", "energy_above_hull_meV_per_atom": 230, "magnetic_order": "none"}, "notes_on_the_results": {"notes": ["By Löwdin's projections, N1's p orbital along the axis of Vzz holds 1.59 electrons, and the two across it 1.08 each on average; N2's p orbital along the axis of Vzz holds 1.59 electrons, and the two across it 1.08 each on average. These counts move charge from anions to cations, so they compare only between sites with like neighbours, and to about 0.03 electron. In our tests such counts followed large changes of a gradient, but not always those of about 10%.", "Where the asymmetry is near 1, Vzz's sign and axis say little.", "The remaining notes are on the crystal's structure and ground state.", "Its volume ends 6% smaller than in the measured structure from which it began. The calculation leaves out thermal and zero-point expansion."]}, "run_times": {"this_property": ["r²SCAN+rVV10 single point with electric field gradients (56 atoms, 96 k-points): 18 s on 16 vCPUs (AMD EPYC).", "r²SCAN+rVV10 single point (56 atoms, 96 k-points): 29 s on 16 vCPUs (AMD EPYC).", "Together these used 13 vCPU-minutes."]}}